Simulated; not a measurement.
{"formula": "ZrNiRuZn", "space_group": "Pmmm", "property": "orbital make-up of the electronic states", "method": {"name": "r²SCAN, with Löwdin's projections of the states", "program": "our DFT code", "known_error": "In our tests on 61 crystals, our DFT code and VASP agreed within 0.05 eV on a centre and 1 point on a share nine times in ten, but another choice of orbitals often changes a share by 10 to 60% of itself, and typically moves a centre by 0.1 eV, or by 0.3 for an early metal's d and 0.7 for a metal's p."}, "notes": ["Our DFT code projects the states on free atoms' orbitals, made orthogonal by Löwdin's method, and our own script averages over energy, so counts and shares are approximate.", "A shell's centre is the mean energy of the middle 80% of its filled states, over all its element's atoms, and its marks are the means around their 10% and 90% points. Its count includes its share of the bonds, so a formally empty shell has one too.", "In our tests against measurement (in arXiv:1505.05245 and arXiv:2007.11150), r²SCAN put the d states of Zn and Cd 1.6 to 3.2 eV too high.", "Energies are from the Fermi level, and states are counted down to −12 eV, or −17 for Zr 4d and Zn 3d. A shell may have gaps between its marks, so its centre is a mean and needn't be a level. Weight in a distant band can pull a mark far out, and the centre too.", "Densities of states are of both spins, and are converged to about 5%, except beside narrow peaks and in dips. Those at the Fermi level are averaged over about 0.1 eV, so beside a steep edge they take in its tail.", "The rest of the states lies in shells that aren't named, such as most elements' outer s, or in no orbital, as between the atoms. Most metals' empty p shells aren't projected on, so their neighbours' counts and shares take in part of that weight."], "values": {"filled_shells": {"Zr 4d": {"electrons_per_atom": 3.2, "centre_eV": -3.12, "lower_mark_eV": -5.4, "upper_mark_eV": -1.1}, "Ni 3d": {"electrons_per_atom": 8.9, "centre_eV": -2.17, "lower_mark_eV": -3.4, "upper_mark_eV": -1.2}, "Ru 4d": {"electrons_per_atom": 7.6, "centre_eV": -2.53, "lower_mark_eV": -4.5, "upper_mark_eV": -1.0}, "Zn 3d": {"electrons_per_atom": 9.9, "centre_eV": -7.43, "lower_mark_eV": -7.6, "upper_mark_eV": -7.1}}, "states_at_the_fermi_level_per_eV_per_atom": 0.18, "mean_states_per_eV_per_atom_in_ranges_from_the_fermi_level": {"−1.5 to 0 eV": 0.78, "−0.3 to 0 eV": 0.14, "0 to 0.3 eV": 0.26, "0 to 1.5 eV": 0.59}, "shares_at_the_fermi_level_percent": {"Zr 4d": 30, "Ni 3d": 19, "Ru 4d": 17, "Zn 3d": 1, "the rest": 33}, "states_at_the_fermi_level_per_eV_per_atom_of_its_element": {"Zr 4d": 0.22, "Ni 3d": 0.14, "Ru 4d": 0.12, "Zn 3d": 0.009}}, "structure": {"cell": {"a": 3.419, "b": 4.063, "c": 4.17}, "sites": [["Zr", "1a", 0, 0, 0], ["Ni", "1d", 0.5, 0, 0.5], ["Ru", "1f", 0.5, 0.5, 0], ["Zn", "1g", 0, 0.5, 0.5]], "relaxed_in": "r²SCAN", "starting_structure": "a calculated one from the Alexandria database"}, "ground_state": {"method": "r²SCAN", "program": "our DFT code", "energy_above_hull_meV_per_atom": 66, "magnetic_order": "none"}, "notes_on_the_results": {"notes": ["Within 1.5 eV of the Fermi level the density of states, per eV and atom and averaged over about 0.1 eV, is highest (1.76) at the lower end of that range. Within 1.5 eV of the Fermi level it is lowest (0.13) at −0.15 eV."]}, "run_times": {"this_property": ["Our DFT code, r²SCAN single point with density of states (4 atoms, 810 k-points, 4,864-point k-mesh for the density of states): 33 s on 4 vCPUs (AMD EPYC)."]}}